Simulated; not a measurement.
{"formula": "K5MnCl8", "space_group": "Cmmm", "property": "Bader charges", "method": {"name": "r²SCAN+U+rVV10 (U = 1.7 eV on Mn), with Bader's analysis of the density", "program": "our DFT code", "known_error": "In our tests on over 100 crystals, our DFT code's and VASP's mean charges of an element differed by 0.01 e in the median, and by about 0.3 e at most, in perchlorates, where our DFT code's match a calculation with all the electrons."}, "notes": ["Sites are numbered by element in the order of the structure's list, and are given only where an element's atoms differ by 0.05 e or more.", "A Bader charge is not an oxidation state: in a salt it's usually smaller, and in an alloy it also counts how the atoms share the space.", "Our own script averages the atoms' charges, and gives any maximum of the density on a bond between two like atoms of a non-metal or metalloid to those atoms.", "The remaining notes are on the crystal's structure and ground state.", "In our tests on five chlorides and bromides, the gap in r²SCAN with a U was up to 1.5 eV too narrow.", "r²SCAN+U+rVV10 can choose the wrong magnetic order, or give one to a crystal that really has none."], "caution": "The crystal's structure or ground state is in some doubt; see the notes after the results.", "values": {"mean_charges_e": {"K": 0.86, "Mn": 1.63, "Cl": -0.74}, "charges_of_unlike_sites_e": {"Cl1": -0.85, "Cl2": -0.8, "Cl3": -0.65}, "mean_basin_volumes_Å3": {"K": 21.3, "Mn": 9.7, "Cl": 34.6}}, "structure": {"cell": {"a": 8.676, "b": 12.358, "c": 8.627}, "sites": [["K", "2a", 0, 0, 0], ["K", "8m", 0.25, 0.25, 0.2537], ["Mn", "2d", 0, 0, 0.5], ["Cl", "4i", 0, 0.246, 0], ["Cl", "4j", 0, 0.2125, 0.5], ["Cl", "8o", 0.191, 0, 0.3097]], "relaxed_in": "r²SCAN+U+rVV10 (U = 1.7 eV on Mn)", "starting_structure": "a calculated one, made by putting other elements into a structure from the Materials Project or the Crystallography Open Database and relaxing it with the learned potential PET-OMat"}, "ground_state": {"method": "r²SCAN+U+rVV10", "program": "our DFT code", "energy_above_hull_meV_per_atom": 50, "magnetic_order": "ferromagnetic", "kind_of_order_is_decided_in_this_method": false}, "notes_on_the_results": {"notes": ["The basins leave out 15% of the cell, where the density is under 0.001 electrons per bohr³.", "The remaining notes are on the crystal's structure and ground state.", "The magnetic order is undecided, since the lowest states are too close to rank with confidence. The spins lie 7.5 Å or more apart and hardly couple, so they would be paramagnetic at all but the lowest temperatures."]}, "run_times": {"this_property": ["Our DFT code, r²SCAN+U+rVV10 single point with Bader charges (14 atoms, 90 k-points, spin-polarised): 34 s on 16 vCPUs (Intel Xeon)."]}}